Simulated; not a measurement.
{"series": "Core levels after adsorption of hexyne on the metals, nitrides and oxides that meet in selective deposition", "what_changes": "the surface", "about": "These values are gathered from the members' own records, and the series may have further members that aren't given here. A pair of members is compared in the methods that have both. The methods disagree on it if two put it in opposite orders, each by more than any stated margin, and it's otherwise too close to tell if one is within that margin. Signs are counted likewise. A percentage is null where the mean size is within the margin. Agreement between methods doesn't show that they're right.", "quantities": [{"quantity": "C 1s binding energy from the Fermi level, in eV", "methods_and_checks": ["Plane-wave PAW DFT in VASP 6.6.1, as the difference of total energies with and without a core hole, corrected on a surface for the hole's periodic images. Each functional takes the same structure, which r²SCAN+rVV10 in our DFT code relaxed, mostly from a learned potential's proposal. Each element's binding energies are tied to one measured line, so the functionals' agreement on their size shows little, and it's their changes between members that test them. The runs have a frozen core, and on our test molecules r²SCAN's 2p shifts of Al, Si, P and S were on average 6 to 7% larger than all-electron PySCF's, by up to 0.6 eV, and some metals' were off by as large a share or more. A small shift whose initial- and final-state parts nearly cancel can be off by a larger one. A member with unlike atoms of an element gives the sort that its note names. Unless the quantity names an element, that atom can be of another element from one member to the next, as the one that binds comes first. Outside metals each face has its own zero, its vacuum level, so a change of binding energy between faces includes that of their potentials, and spectra wouldn't show it as it stands. Members can differ in their site and coverage, and their own records have the known errors."], "members": [{"member": "bare Cu(111)", "note": "1s of C in hexyne, bonded to 2 C, and to 3 Cu of the surface; its sort is unchecked against measurements", "r²SCAN": 283.64, "RPBE": 283.73, "PBEsol": 283.93}, {"member": "bare Ru(0001)", "note": "1s of C in hexyne, bonded to 2 C, and to 3 Ru of the surface; its sort is unchecked against measurements", "r²SCAN": 284.01, "RPBE": 284.06, "PBEsol": 284.26}, {"member": "Ru(0001), with a quarter layer of O in hcp hollows (2×2)", "note": "1s of C in hexyne, bonded to 2 C, and to 2 Ru of the surface; its sort is unchecked against measurements", "r²SCAN": 283.54, "RPBE": 283.61, "PBEsol": 283.8}, {"member": "bare Mo(110)", "note": "1s of C in hexyne, bonded to 2 C, and to 3 Mo of the surface; its sort is unchecked against measurements", "r²SCAN": 283.84, "RPBE": 283.9, "PBEsol": 284.08}, {"member": "Mo(110), with half a layer of O in threefold hollows (2×1)", "note": "1s of C in hexyne, bonded to 2 C, and to 3 Mo of the surface; its sort is unchecked against measurements", "r²SCAN": 283.57, "RPBE": 283.66, "PBEsol": 283.85}, {"member": "bare W(110)", "note": "1s of C in hexyne, bonded to 2 C, and to 3 W of the surface; its sort is unchecked against measurements", "r²SCAN": 284.04, "RPBE": 284.1, "PBEsol": 284.27}, {"member": "bare TiN(100)", "note": "1s of C in hexyne, bonded to 2 C, and to Ti of the surface; its sort is unchecked against measurements", "r²SCAN": 283.16, "RPBE": 283.14, "PBEsol": 283.3}], "agreement": {"margin": 0.1, "all methods": {"on_each_member's_sign": {"agree": 7, "disagree": 0}, "on_each_pair's_order": {"agree": 17, "disagree": 0, "too_close_to_tell": 4}}, "RPBE against r²SCAN": {"on_each_member's_sign": {"agree": 7, "disagree": 0}, "on_each_pair's_order": {"agree": 17, "disagree": 0, "too_close_to_tell": 4}, "mean_difference": 0.0571, "mean_absolute_difference_as_percent_of_the_mean_size": 0.0, "mean_absolute_difference_in_changes_between_members_as_percent_of_their_mean_size": 10.9}, "PBEsol against r²SCAN": {"on_each_member's_sign": {"agree": 7, "disagree": 0}, "on_each_pair's_order": {"agree": 17, "disagree": 0, "too_close_to_tell": 4}, "mean_difference": 0.241, "mean_absolute_difference_as_percent_of_the_mean_size": 0.1, "mean_absolute_difference_in_changes_between_members_as_percent_of_their_mean_size": 14.8}}}, {"quantity": "shift from free hexyne's C bonded to 2 C, in eV", "methods_and_checks": ["Plane-wave PAW DFT in VASP 6.6.1, as the difference of total energies with and without a core hole, corrected on a surface for the hole's periodic images. Each functional takes the same structure, which r²SCAN+rVV10 in our DFT code relaxed, mostly from a learned potential's proposal. Each element's binding energies are tied to one measured line, so the functionals' agreement on their size shows little, and it's their changes between members that test them. The runs have a frozen core, and on our test molecules r²SCAN's 2p shifts of Al, Si, P and S were on average 6 to 7% larger than all-electron PySCF's, by up to 0.6 eV, and some metals' were off by as large a share or more. A small shift whose initial- and final-state parts nearly cancel can be off by a larger one. A member with unlike atoms of an element gives the sort that its note names. Unless the quantity names an element, that atom can be of another element from one member to the next, as the one that binds comes first. Outside metals each face has its own zero, its vacuum level, so a change of binding energy between faces includes that of their potentials, and spectra wouldn't show it as it stands. Members can differ in their site and coverage, and their own records have the known errors."], "members": [{"member": "bare Cu(111)", "note": "1s of C in hexyne, bonded to 2 C, and to 3 Cu of the surface; counted from free hexyne's C bonded to 2 C; its sort is unchecked against measurements", "r²SCAN": -1.31, "RPBE": -1.36, "PBEsol": -1.08}, {"member": "bare Ru(0001)", "note": "1s of C in hexyne, bonded to 2 C, and to 3 Ru of the surface; counted from free hexyne's C bonded to 2 C; its sort is unchecked against measurements", "r²SCAN": -0.75, "RPBE": -0.77, "PBEsol": -0.5}, {"member": "Ru(0001), with a quarter layer of O in hcp hollows (2×2)", "note": "1s of C in hexyne, bonded to 2 C, and to 2 Ru of the surface; counted from free hexyne's C bonded to 2 C; its sort is unchecked against measurements", "r²SCAN": -1.05, "RPBE": -1.07, "PBEsol": -0.83}, {"member": "bare Mo(110)", "note": "1s of C in hexyne, bonded to 2 C, and to 3 Mo of the surface; counted from free hexyne's C bonded to 2 C; its sort is unchecked against measurements", "r²SCAN": -1.33, "RPBE": -1.36, "PBEsol": -1.11}, {"member": "Mo(110), with half a layer of O in threefold hollows (2×1)", "note": "1s of C in hexyne, bonded to 2 C, and to 3 Mo of the surface; counted from free hexyne's C bonded to 2 C; its sort is unchecked against measurements", "r²SCAN": -1.14, "RPBE": -1.15, "PBEsol": -0.93}, {"member": "bare W(110)", "note": "1s of C in hexyne, bonded to 2 C, and to 3 W of the surface; counted from free hexyne's C bonded to 2 C; its sort is unchecked against measurements", "r²SCAN": -0.84, "RPBE": -0.92, "PBEsol": -0.74}, {"member": "bare TiN(100)", "note": "1s of C in hexyne, bonded to 2 C, and to Ti of the surface; counted from free hexyne's C bonded to 2 C; its sort is unchecked against measurements", "r²SCAN": -3.94, "RPBE": -3.94, "PBEsol": -3.72}, {"member": "hydroxylated α-Al₂O₃(0001), with 15.3 bridging OH per nm²", "note": "1s of C in hexyne (which has no bond to the surface), bonded to 2 C; counted from free hexyne's C bonded to 2 C", "r²SCAN": -0.69, "HSE06": -0.69, "PBEsol": -0.72}, {"member": "amorphous SiO₂ with 4.1 OH per nm²", "note": "1s of C in hexyne (which has no bond to the surface), bonded to 2 C; counted from free hexyne's C bonded to 2 C; its sort is unchecked against measurements", "r²SCAN": 0.56, "HSE06": 0.58, "PBEsol": 0.53}, {"member": "α-cristobalite SiO₂(101) with 4.9 single silanols per nm²", "note": "1s of C in hexyne (which has no bond to the surface), bonded to 2 C; counted from free hexyne's C bonded to 2 C; its sort is unchecked against measurements", "r²SCAN": 0.13, "HSE06": 0.13, "PBEsol": 0.09}, {"member": "α-cristobalite SiO₂(101) with 2.4 OSiMe₃ and 2.4 OH per nm²", "note": "1s of C in hexyne (which has no bond to the surface), bonded to 2 C; counted from free hexyne's C bonded to 2 C; its sort is unchecked against measurements", "r²SCAN": -0.36, "HSE06": -0.37, "PBEsol": -0.4}], "agreement": {"margin": 0.1, "all methods": {"on_each_member's_sign": {"agree": 10, "disagree": 0, "too_close_to_tell": 1}, "on_each_pair's_order": {"agree": 48, "disagree": 0, "too_close_to_tell": 7}}, "PBEsol against r²SCAN": {"on_each_member's_sign": {"agree": 10, "disagree": 0, "too_close_to_tell": 1}, "on_each_pair's_order": {"agree": 48, "disagree": 0, "too_close_to_tell": 7}, "mean_difference": 0.119, "mean_absolute_difference_as_percent_of_the_mean_size": 13.1, "mean_absolute_difference_in_changes_between_members_as_percent_of_their_mean_size": 12.0}, "RPBE against r²SCAN": {"on_each_member's_sign": {"agree": 7, "disagree": 0}, "on_each_pair's_order": {"agree": 18, "disagree": 0, "too_close_to_tell": 3}, "mean_difference": -0.03, "mean_absolute_difference_as_percent_of_the_mean_size": 2.0, "mean_absolute_difference_in_changes_between_members_as_percent_of_their_mean_size": 3.1}, "HSE06 against r²SCAN": {"on_each_member's_sign": {"agree": 4, "disagree": 0}, "on_each_pair's_order": {"agree": 6, "disagree": 0}, "mean_difference": 0.0025, "mean_absolute_difference_as_percent_of_the_mean_size": 1.7, "mean_absolute_difference_in_changes_between_members_as_percent_of_their_mean_size": 2.1}}}, {"quantity": "shift from free hexyne's C bonded to 2 H and 2 C, in eV", "methods_and_checks": ["Plane-wave PAW DFT in VASP 6.6.1, as the difference of total energies with and without a core hole, corrected on a surface for the hole's periodic images. Each functional takes the same structure, which r²SCAN+rVV10 in our DFT code relaxed, mostly from a learned potential's proposal. Each element's binding energies are tied to one measured line, so the functionals' agreement on their size shows little, and it's their changes between members that test them. The runs have a frozen core, and on our test molecules r²SCAN's 2p shifts of Al, Si, P and S were on average 6 to 7% larger than all-electron PySCF's, by up to 0.6 eV, and some metals' were off by as large a share or more. A small shift whose initial- and final-state parts nearly cancel can be off by a larger one. A member with unlike atoms of an element gives the sort that its note names. Unless the quantity names an element, that atom can be of another element from one member to the next, as the one that binds comes first. Outside metals each face has its own zero, its vacuum level, so a change of binding energy between faces includes that of their potentials, and spectra wouldn't show it as it stands. Members can differ in their site and coverage, and their own records have the known errors."], "members": [{"member": "bare Cu(111)", "note": "1s of C in hexyne, bonded to 2 H and 2 C; counted from free hexyne's C bonded to 2 H and 2 C; its sort is unchecked against measurements", "r²SCAN": -1.82, "RPBE": -1.92, "PBEsol": -1.72}, {"member": "bare Ru(0001)", "note": "1s of C in hexyne, bonded to 2 H and 2 C, and to Ru of the surface; counted from free hexyne's C bonded to 2 H and 2 C; its sort is unchecked against measurements", "r²SCAN": -1.39, "RPBE": -1.5, "PBEsol": -1.28}, {"member": "Ru(0001), with a quarter layer of O in hcp hollows (2×2)", "note": "1s of C in hexyne, bonded to 2 H and 2 C; counted from free hexyne's C bonded to 2 H and 2 C; its sort is unchecked against measurements", "r²SCAN": -1.44, "RPBE": -1.51, "PBEsol": -1.31}, {"member": "bare Mo(110)", "note": "1s of C in hexyne, bonded to 2 H and 2 C; counted from free hexyne's C bonded to 2 H and 2 C; its sort is unchecked against measurements", "r²SCAN": -1.77, "RPBE": -1.87, "PBEsol": -1.67}, {"member": "Mo(110), with half a layer of O in threefold hollows (2×1)", "note": "1s of C in hexyne, bonded to 2 H and 2 C; the mean of 1 at -1.85 and 1 at -1.69 in r²SCAN; counted from free hexyne's C bonded to 2 H and 2 C; its sort is unchecked against measurements", "r²SCAN": -1.77, "RPBE": -1.82, "PBEsol": -1.66}, {"member": "bare W(110)", "note": "1s of C in hexyne, bonded to 2 H and 2 C; counted from free hexyne's C bonded to 2 H and 2 C; its sort is unchecked against measurements", "r²SCAN": -1.5, "RPBE": -1.64, "PBEsol": -1.49}, {"member": "bare TiN(100)", "note": "1s of C in hexyne, bonded to 2 H and 2 C; counted from free hexyne's C bonded to 2 H and 2 C; its own record has a doubt; its sort is unchecked against measurements. With a hole in every cell the work function is under 2 eV, so the species probably draws too many electrons.", "r²SCAN": -2.89, "RPBE": -2.93, "PBEsol": -2.79}, {"member": "hydroxylated α-Al₂O₃(0001), with 15.3 bridging OH per nm²", "note": "1s of C in hexyne (which has no bond to the surface), bonded to 2 H and 2 C; counted from free hexyne's C bonded to 2 H and 2 C", "r²SCAN": -1.03, "HSE06": -1.04, "PBEsol": -1.08}, {"member": "amorphous SiO₂ with 4.1 OH per nm²", "note": "1s of C in hexyne (which has no bond to the surface), bonded to 2 H and 2 C; counted from free hexyne's C bonded to 2 H and 2 C; its sort is unchecked against measurements", "r²SCAN": -0.14, "HSE06": -0.14, "PBEsol": -0.2}, {"member": "α-cristobalite SiO₂(101) with 4.9 single silanols per nm²", "note": "1s of C in hexyne (which has no bond to the surface), bonded to 2 H and 2 C; counted from free hexyne's C bonded to 2 H and 2 C; its sort is unchecked against measurements", "r²SCAN": -0.31, "HSE06": -0.32, "PBEsol": -0.36}, {"member": "α-cristobalite SiO₂(101) with 2.4 OSiMe₃ and 2.4 OH per nm²", "note": "1s of C in hexyne (which has no bond to the surface), bonded to 2 H and 2 C; counted from free hexyne's C bonded to 2 H and 2 C; its sort is unchecked against measurements", "r²SCAN": -0.65, "HSE06": -0.66, "PBEsol": -0.7}], "agreement": {"margin": 0.1, "all methods": {"on_each_member's_sign": {"agree": 11, "disagree": 0}, "on_each_pair's_order": {"agree": 50, "disagree": 0, "too_close_to_tell": 5}}, "PBEsol against r²SCAN": {"on_each_member's_sign": {"agree": 11, "disagree": 0}, "on_each_pair's_order": {"agree": 50, "disagree": 0, "too_close_to_tell": 5}, "mean_difference": 0.0409, "mean_absolute_difference_as_percent_of_the_mean_size": 5.9, "mean_absolute_difference_in_changes_between_members_as_percent_of_their_mean_size": 9.9}, "RPBE against r²SCAN": {"on_each_member's_sign": {"agree": 7, "disagree": 0}, "on_each_pair's_order": {"agree": 16, "disagree": 0, "too_close_to_tell": 5}, "mean_difference": -0.0871, "mean_absolute_difference_as_percent_of_the_mean_size": 4.8, "mean_absolute_difference_in_changes_between_members_as_percent_of_their_mean_size": 8.1}, "HSE06 against r²SCAN": {"on_each_member's_sign": {"agree": 4, "disagree": 0}, "on_each_pair's_order": {"agree": 6, "disagree": 0}, "mean_difference": -0.0075, "mean_absolute_difference_as_percent_of_the_mean_size": 1.4, "mean_absolute_difference_in_changes_between_members_as_percent_of_their_mean_size": 1.0}}}, {"quantity": "shift from free hexyne's C bonded to 3 H and C, in eV", "methods_and_checks": ["Plane-wave PAW DFT in VASP 6.6.1, as the difference of total energies with and without a core hole, corrected on a surface for the hole's periodic images. Each functional takes the same structure, which r²SCAN+rVV10 in our DFT code relaxed, mostly from a learned potential's proposal. Each element's binding energies are tied to one measured line, so the functionals' agreement on their size shows little, and it's their changes between members that test them. The runs have a frozen core, and on our test molecules r²SCAN's 2p shifts of Al, Si, P and S were on average 6 to 7% larger than all-electron PySCF's, by up to 0.6 eV, and some metals' were off by as large a share or more. A small shift whose initial- and final-state parts nearly cancel can be off by a larger one. A member with unlike atoms of an element gives the sort that its note names. Unless the quantity names an element, that atom can be of another element from one member to the next, as the one that binds comes first. Outside metals each face has its own zero, its vacuum level, so a change of binding energy between faces includes that of their potentials, and spectra wouldn't show it as it stands. Members can differ in their site and coverage, and their own records have the known errors."], "members": [{"member": "bare Cu(111)", "note": "1s of C in hexyne, bonded to 3 H and C; counted from free hexyne's C bonded to 3 H and C; its sort is unchecked against measurements", "r²SCAN": -1.21, "RPBE": -1.36, "PBEsol": -1.21}, {"member": "bare Ru(0001)", "note": "1s of C in hexyne, bonded to 3 H and C; counted from free hexyne's C bonded to 3 H and C; its sort is unchecked against measurements", "r²SCAN": -1.12, "RPBE": -1.24, "PBEsol": -1.1}, {"member": "Ru(0001), with a quarter layer of O in hcp hollows (2×2)", "note": "1s of C in hexyne, bonded to 3 H and C; counted from free hexyne's C bonded to 3 H and C; its sort is unchecked against measurements", "r²SCAN": -1.02, "RPBE": -1.16, "PBEsol": -0.99}, {"member": "bare Mo(110)", "note": "1s of C in hexyne, bonded to 3 H and C; counted from free hexyne's C bonded to 3 H and C; its sort is unchecked against measurements", "r²SCAN": -1.09, "RPBE": -1.22, "PBEsol": -1.06}, {"member": "Mo(110), with half a layer of O in threefold hollows (2×1)", "note": "1s of C in hexyne, bonded to 3 H and C; counted from free hexyne's C bonded to 3 H and C; its sort is unchecked against measurements", "r²SCAN": -1.12, "RPBE": -1.19, "PBEsol": -1.06}, {"member": "bare W(110)", "note": "1s of C in hexyne, bonded to 3 H and C; counted from free hexyne's C bonded to 3 H and C; its sort is unchecked against measurements", "r²SCAN": -0.86, "RPBE": -1.03, "PBEsol": -0.92}, {"member": "bare TiN(100)", "note": "1s of C in hexyne, bonded to 3 H and C; counted from free hexyne's C bonded to 3 H and C; its own record has a doubt; its sort is unchecked against measurements. With a hole in every cell the work function is under 2 eV, so the species probably draws too many electrons.", "r²SCAN": -2.13, "RPBE": -2.25, "PBEsol": -2.12}, {"member": "hydroxylated α-Al₂O₃(0001), with 15.3 bridging OH per nm²", "note": "1s of C in hexyne (which has no bond to the surface), bonded to 3 H and C; counted from free hexyne's C bonded to 3 H and C", "r²SCAN": -0.95, "HSE06": -0.96, "PBEsol": -1.0}, {"member": "amorphous SiO₂ with 4.1 OH per nm²", "note": "1s of C in hexyne (which has no bond to the surface), bonded to 3 H and C; counted from free hexyne's C bonded to 3 H and C; its sort is unchecked against measurements", "r²SCAN": -0.32, "HSE06": -0.32, "PBEsol": -0.38}, {"member": "α-cristobalite SiO₂(101) with 4.9 single silanols per nm²", "note": "1s of C in hexyne (which has no bond to the surface), bonded to 3 H and C; counted from free hexyne's C bonded to 3 H and C; its sort is unchecked against measurements", "r²SCAN": -0.45, "HSE06": -0.46, "PBEsol": -0.5}, {"member": "α-cristobalite SiO₂(101) with 2.4 OSiMe₃ and 2.4 OH per nm²", "note": "1s of C in hexyne (which has no bond to the surface), bonded to 3 H and C; counted from free hexyne's C bonded to 3 H and C; its sort is unchecked against measurements", "r²SCAN": -1.08, "HSE06": -1.1, "PBEsol": -1.15}], "agreement": {"margin": 0.1, "all methods": {"on_each_member's_sign": {"agree": 11, "disagree": 0}, "on_each_pair's_order": {"agree": 36, "disagree": 0, "too_close_to_tell": 19}}, "PBEsol against r²SCAN": {"on_each_member's_sign": {"agree": 11, "disagree": 0}, "on_each_pair's_order": {"agree": 36, "disagree": 0, "too_close_to_tell": 19}, "mean_difference": -0.0127, "mean_absolute_difference_as_percent_of_the_mean_size": 3.9, "mean_absolute_difference_in_changes_between_members_as_percent_of_their_mean_size": 11.1}, "RPBE against r²SCAN": {"on_each_member's_sign": {"agree": 7, "disagree": 0}, "on_each_pair's_order": {"agree": 13, "disagree": 0, "too_close_to_tell": 8}, "mean_difference": -0.129, "mean_absolute_difference_as_percent_of_the_mean_size": 10.5, "mean_absolute_difference_in_changes_between_members_as_percent_of_their_mean_size": 9.0}, "HSE06 against r²SCAN": {"on_each_member's_sign": {"agree": 4, "disagree": 0}, "on_each_pair's_order": {"agree": 6, "disagree": 0}, "mean_difference": -0.01, "mean_absolute_difference_as_percent_of_the_mean_size": 1.4, "mean_absolute_difference_in_changes_between_members_as_percent_of_their_mean_size": 2.2}}}, {"quantity": "shift from the substrate's own line, of a surface atom that the species has changed, in eV", "methods_and_checks": ["Plane-wave PAW DFT in VASP 6.6.1, as the difference of total energies with and without a core hole, corrected on a surface for the hole's periodic images. Each functional takes the same structure, which r²SCAN+rVV10 in our DFT code relaxed, mostly from a learned potential's proposal. Each element's binding energies are tied to one measured line, so the functionals' agreement on their size shows little, and it's their changes between members that test them. The runs have a frozen core, and on our test molecules r²SCAN's 2p shifts of Al, Si, P and S were on average 6 to 7% larger than all-electron PySCF's, by up to 0.6 eV, and some metals' were off by as large a share or more. A small shift whose initial- and final-state parts nearly cancel can be off by a larger one. A member with unlike atoms of an element gives the sort that its note names. Unless the quantity names an element, that atom can be of another element from one member to the next, as the one that binds comes first. Outside metals each face has its own zero, its vacuum level, so a change of binding energy between faces includes that of their potentials, and spectra wouldn't show it as it stands. Members can differ in their site and coverage, and their own records have the known errors."], "members": [{"member": "bare Cu(111)", "note": "2p3/2 of surface Cu bonded to 9 Cu, and to C of the species; its sort is unchecked against measurements", "r²SCAN": -0.09, "RPBE": -0.08, "PBEsol": -0.08}, {"member": "bare Ru(0001)", "note": "3d5/2 of surface Ru bonded to 9 Ru, and to 2 C of the species; its sort is unchecked against measurements", "r²SCAN": -0.16, "RPBE": -0.16, "PBEsol": -0.15}, {"member": "Ru(0001), with a quarter layer of O in hcp hollows (2×2)", "note": "3d5/2 of surface Ru bonded to O and 9 Ru, and to C of the species; its sort is unchecked against measurements", "r²SCAN": 0.11, "RPBE": 0.11, "PBEsol": 0.1}, {"member": "bare Mo(110)", "note": "3d5/2 of surface Mo bonded to 10 Mo, and to C of the species; its sort is unchecked against measurements", "r²SCAN": -0.03, "RPBE": -0.06, "PBEsol": -0.06}, {"member": "Mo(110), with half a layer of O in threefold hollows (2×1)", "note": "3d5/2 of surface Mo bonded to O and 10 Mo, and to C of the species; the mean of 1 at 0.06 and 1 at 0.34 in r²SCAN; its sort is unchecked against measurements", "r²SCAN": 0.2, "RPBE": 0.16, "PBEsol": 0.15}, {"member": "bare W(110)", "note": "4f7/2 of surface W bonded to 10 W, and to C of the species; its sort is unchecked against measurements", "r²SCAN": -0.04, "RPBE": -0.05, "PBEsol": -0.05}, {"member": "bare TiN(100)", "note": "2p3/2 of surface Ti bonded to 5 N, and to 2 C of the species; its sort is unchecked against measurements", "r²SCAN": 0.06, "RPBE": 0.0, "PBEsol": -0.05}], "agreement": {"margin": 0.1, "all methods": {"on_each_member's_sign": {"agree": 2, "disagree": 0, "too_close_to_tell": 5}, "on_each_pair's_order": {"agree": 9, "disagree": 0, "too_close_to_tell": 12}}, "RPBE against r²SCAN": {"on_each_member's_sign": {"agree": 3, "disagree": 0, "too_close_to_tell": 4}, "on_each_pair's_order": {"agree": 11, "disagree": 0, "too_close_to_tell": 10}, "mean_difference": -0.0186, "mean_absolute_difference_as_percent_of_the_mean_size": null, "mean_absolute_difference_in_changes_between_members_as_percent_of_their_mean_size": 20.3}, "PBEsol against r²SCAN": {"on_each_member's_sign": {"agree": 2, "disagree": 0, "too_close_to_tell": 5}, "on_each_pair's_order": {"agree": 9, "disagree": 0, "too_close_to_tell": 12}, "mean_difference": -0.0271, "mean_absolute_difference_as_percent_of_the_mean_size": null, "mean_absolute_difference_in_changes_between_members_as_percent_of_their_mean_size": 31.6}}}, {"quantity": "C 1s binding energy from the clean face's vacuum level, in eV", "methods_and_checks": ["Plane-wave PAW DFT in VASP 6.6.1, as the difference of total energies with and without a core hole, corrected on a surface for the hole's periodic images. Each functional takes the same structure, which r²SCAN+rVV10 in our DFT code relaxed, mostly from a learned potential's proposal. Each element's binding energies are tied to one measured line, so the functionals' agreement on their size shows little, and it's their changes between members that test them. The runs have a frozen core, and on our test molecules r²SCAN's 2p shifts of Al, Si, P and S were on average 6 to 7% larger than all-electron PySCF's, by up to 0.6 eV, and some metals' were off by as large a share or more. A small shift whose initial- and final-state parts nearly cancel can be off by a larger one. A member with unlike atoms of an element gives the sort that its note names. Unless the quantity names an element, that atom can be of another element from one member to the next, as the one that binds comes first. Outside metals each face has its own zero, its vacuum level, so a change of binding energy between faces includes that of their potentials, and spectra wouldn't show it as it stands. Members can differ in their site and coverage, and their own records have the known errors."], "members": [{"member": "hydroxylated α-Al₂O₃(0001), with 15.3 bridging OH per nm²", "note": "1s of C in hexyne (which has no bond to the surface), bonded to 2 C", "r²SCAN": 289.11, "HSE06": 289.2, "PBEsol": 289.21}, {"member": "amorphous SiO₂ with 4.1 OH per nm²", "note": "1s of C in hexyne (which has no bond to the surface), bonded to 3 H and C; its sort is unchecked against measurements", "r²SCAN": 290.27, "HSE06": 290.29, "PBEsol": 290.23}, {"member": "α-cristobalite SiO₂(101) with 4.9 single silanols per nm²", "note": "1s of C in hexyne (which has no bond to the surface), bonded to 3 H and C; its sort is unchecked against measurements", "r²SCAN": 290.14, "HSE06": 290.15, "PBEsol": 290.11}, {"member": "α-cristobalite SiO₂(101) with 2.4 OSiMe₃ and 2.4 OH per nm²", "note": "1s of C in hexyne (which has no bond to the surface), bonded to 3 H and C; its sort is unchecked against measurements", "r²SCAN": 289.5, "HSE06": 289.51, "PBEsol": 289.46}]}]}